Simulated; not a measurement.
{"formula": "La3MgN", "space_group": "Cmmm", "property": "electric field gradients and quadrupole couplings", "method": {"name": "r²SCAN+rVV10", "program": "dft", "known_error": "In our tests on 74 crystals, 83 quadrupole couplings of various elements lay typically 10% from the measured ones, and within 25% four times in five, though small ones can be far off."}, "notes": ["The gradients are for atoms at rest. Vzz is the tensor's principal value of largest size. A coupling is the size of eQVzz/h, for the isotope's tabulated quadrupole moment Q (Stone, IAEA, INDC(NDS)-0833, 2021). A site's number counts its element's sites in the structure's order.", "At La1, La2, La3 and Mg, a coarser mesh of k-points may change the gradient by up to a quarter, or by 0.04 × 10²¹ V/m² where it is small."], "values": {"sites": {"La1": {"Vzz_1e21_V_per_m2": -29.4, "asymmetry": 0.08, "isotope": "139La", "quadrupole_coupling_size_MHz": 147, "highest_NQR_line_MHz": 31.4}, "La2": {"Vzz_1e21_V_per_m2": 12.4, "asymmetry": 0.21, "isotope": "139La", "quadrupole_coupling_size_MHz": 61.8, "highest_NQR_line_MHz": 13.2}, "La3": {"Vzz_1e21_V_per_m2": -28.3, "asymmetry": 0.29, "isotope": "139La", "quadrupole_coupling_size_MHz": 141, "highest_NQR_line_MHz": 29.9}, "Mg": {"Vzz_1e21_V_per_m2": 0.68, "asymmetry": 0.24, "isotope": "25Mg", "quadrupole_coupling_size_MHz": 3.25, "highest_NQR_line_MHz": 0.965}, "N": {"Vzz_1e21_V_per_m2": 0.16, "asymmetry": 0.32, "Vzz_axis": "along b", "isotope": "14N", "quadrupole_coupling_size_MHz": 0.077, "highest_NQR_line_MHz": 0.064}}}, "structure": {"cell": {"a": 7.361, "b": 14.421, "c": 5.193}, "sites": [["La", "4e", 0.25, 0.25, 0], ["La", "4g", 0.2378, 0, 0], ["La", "4j", 0, 0.133, 0.5], ["Mg", "4j", 0, 0.3831, 0.5], ["N", "4i", 0, 0.1279, 0]], "relaxed_in": "r²SCAN+rVV10", "starting_structure": "a calculated one from the Alexandria database"}, "ground_state": {"method": "r²SCAN+rVV10", "program": "dft", "energy_above_hull_meV_per_atom": 24, "magnetic_order": "none"}, "notes_on_the_results": {"notes": ["By Löwdin's projections, N's p orbital along the axis of Vzz holds 1.35 electrons, and the two across it 1.37 each on average. These counts move charge from anions to cations, so they compare only between sites with like neighbours, and to about 0.03 electron. In our tests an imbalance of under 0.2 electron followed the gradient poorly.", "The remaining notes are on the crystal's structure and ground state.", "The crystal lies 24 meV per atom above another structure of this formula, one from Alexandria in space group Pm-3m."]}, "run_times": {"this_property": ["r²SCAN+rVV10 single point with electric field gradients, 2 runs (10 atoms): 23 s (720 k-points) and 33 s (1,408 k-points) on 16 vCPUs (Intel Xeon).", "r²SCAN+rVV10 single point (10 atoms, 320 k-points): 7 s on 16 vCPUs (AMD EPYC).", "Together these used 17 vCPU-minutes."]}}